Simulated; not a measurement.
{"formula": "LaBiO4", "space_group": "I4_1/a", "property": "dielectric response", "method": {"name": "r²SCAN perturbation theory, at 0 K", "program": "dft", "known_error": "In our tests of r²SCAN on salts of Pb or Bi, without spin–orbit coupling, the static permittivity was typically 17% from the measured one and up to 68% (12 crystals), and no electronic permittivity under 10 was compared with a measurement."}, "notes": ["The indices and the reflectance, at normal incidence, hold well below the gap and above the vibrations, and the polarisability is by Clausius and Mossotti's relation. A single permittivity is a mean over directions, and the single index and the reflectance follow from the mean electronic permittivity. The principal indices are listed lowest first, and the birefringence is their spread.", "Tensors have x along a and y in the plane of a and b, and a Born tensor is that of the atom at its site's listed position, with a row for each direction of the field.", "The listed frequencies are harmonic, at Γ and transverse, with each degenerate set given once. Stability away from Γ wasn't calculated.", "The remaining notes are on the crystal's structure and ground state.", "The gap in r²SCAN is typically 20 to 30% too narrow, by our tests."], "structure": {"origin_choice": 2, "cell": {"a": 5.54, "c": 11.72}, "sites": [["La", "4a", 0, 0.25, 0.125], ["Bi", "4b", 0, 0.25, 0.625], ["O", "16f", 0.1842, 0.002, 0.7165]], "relaxed_in": "r²SCAN", "starting_structure": "a guess, made by putting other elements into another crystal's structure, and relaxing or resizing it with learned potentials"}, "values": {"static_permittivity": 35.9, "electronic_permittivity": 5.02, "ionic_permittivity": 30.9, "refractive_index": 2.24, "principal_refractive_indices": [2.213, 2.255, 2.255], "birefringence": 0.041, "reflectance_below_the_gap": 0.147, "electronic_polarisability_Å3_per_formula_unit": 12.3, "static_permittivity_tensor": [[39.6, 0, 0], [0, 39.6, 0], [0, 0, 28.5]], "electronic_permittivity_tensor": [[5.08, 0, 0], [0, 5.08, 0], [0, 0, 4.9]], "born_charges_e": [{"site": "La", "mean": 4.49, "tensor": [[4.65, -0.29, 0], [0.29, 4.65, 0], [0, 0, 4.17]]}, {"site": "Bi", "mean": 4.57, "tensor": [[4.42, 0.35, 0], [-0.35, 4.42, 0], [0, 0, 4.85]]}, {"site": "O", "mean": -2.26, "tensor": [[-2.17, 0.47, 0], [0.5, -2.37, 0.3], [-0.02, 0.48, -2.25]]}], "infrared_active_frequencies_cm-1": [73, 80, 163, 168, 299, 352, 567, 572], "permittivity_that_each_adds": [4.15, 19.1, 1.35, 2.57, 1.63, 0.93, 0.88, 0.23], "other_optical_frequencies_cm-1": [59, 98, 145, 176, 206, 210, 267, 272, 280, 342, 380, 456, 584, 602, 616, 629], "highest_polar_longitudinal_frequency_cm-1": 656}, "ground_state": {"method": "r²SCAN", "program": "dft", "energy_above_hull_meV_per_atom": 27, "magnetic_order": "none"}, "notes_on_the_results": {"notes": ["Of the 30.9 that the ions add to the mean permittivity, 19.1 comes from the vibration at 80 cm⁻¹ (kinetic energy 93% O), 4.15 from that at 73 cm⁻¹ (41% O, 36% Bi and 23% La) and 2.57 from that at 168 cm⁻¹ (53% O and 42% La). The polar vibrations' mean frequency, weighted by what each adds and taken over inverse squares, is 88 cm⁻¹.", "The lowest optical vibration's kinetic energy is 74% Bi, 15% La and 10% O, and the highest one's 100% O.", "The structure's symmetry forbids piezoelectricity.", "The remaining notes are on the crystal's structure and ground state.", "The crystal lies 27 meV per atom above another structure of this formula, one from our own calculations in space group P2_1/c."]}, "run_times": {"this_property": ["r²SCAN DFPT Γ-point phonons, permittivity and Born charges with their ground state (12 atoms, 75 k-points, further k-points of its own for the field's response): 34 s on 16 vCPUs (AMD EPYC).", "r²SCAN DFPT Γ-point phonons with their ground state (12 atoms, 432 k-points): 68 s on 16 vCPUs (AMD EPYC).", "Together these used 27 vCPU-minutes."]}}